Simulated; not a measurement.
{"formula": "KBiP2Se6", "space_group": "P2_1", "property": "infrared spectrum", "method": {"name": "r²SCAN+rVV10, from the harmonic vibrations at Γ and the Born charges, with the response to a field in r²SCAN", "program": "dft", "known_error": "In our tests of r²SCAN on 200 measured infrared and Raman lines of 41 crystals, half of the frequencies were within 1.6% and nine in ten within 7%, soft ones worst, but no intensity was compared with a measurement."}, "notes": ["By symmetry, the optical modes are 29A + 28B, seen in both Raman and infrared spectra.", "Only a few kinds of bond are examined in naming a mode's motion, so it may also stretch others.", "The lines are at their harmonic, transverse frequencies. Stability away from Γ wasn't calculated. Intensities are areas, averaged over directions and for a mole of the formula as it's written. A relative one has the largest as 100. Brackets give the direction of the field that is absorbed. Only the main shares of the kinetic energy are given.", "r²SCAN can greatly overstate the polar distortion of a salt of Pb or Bi, and the frequencies and the static permittivity may then be well off.", "The values leave out spin–orbit coupling.", "The remaining notes are on the crystal's structure and ground state.", "Without spin–orbit coupling, the gap in r²SCAN+rVV10 of a compound of Pb, Bi or Po can be far wider than the real one, as it is in PbTe and Bi₂Te₃.", "With spin–orbit coupling a gap in r²SCAN+rVV10 is usually too narrow, so it needn't be nearer the real one than the gap without."], "values": {"infrared_active_lines": 57, "strongest_line_cm-1": 511, "its_intensity_km_per_mol": 455, "total_intensity_km_per_mol": 2216, "highest_polar_longitudinal_frequency_cm-1": 524, "lines": [{"frequency_cm-1": 25, "symmetry": "A (∥ b)", "relative_intensity": 7, "raman_active": true, "kinetic_energy": "Bi 84%", "motion": "stretches Bi–Se"}, {"frequency_cm-1": 38, "symmetry": "B (⊥ b)", "relative_intensity": 9, "raman_active": true, "kinetic_energy": "Bi 48%, Se 43%"}, {"frequency_cm-1": 43, "symmetry": "A (∥ b)", "relative_intensity": 0, "raman_active": true, "kinetic_energy": "Bi 62%, Se 34%"}, {"frequency_cm-1": 48, "symmetry": "B (⊥ b)", "relative_intensity": 0, "raman_active": true, "kinetic_energy": "Se 58%, Bi 27%"}, {"frequency_cm-1": 48, "symmetry": "A (∥ b)", "relative_intensity": 11, "raman_active": true, "kinetic_energy": "Se 65%, Bi 21%"}, {"frequency_cm-1": 59, "symmetry": "A (∥ b)", "relative_intensity": 11, "raman_active": true, "kinetic_energy": "Se 54%, Bi 35%"}, {"frequency_cm-1": 60, "symmetry": "B (⊥ b)", "relative_intensity": 4, "raman_active": true, "kinetic_energy": "Se 76%"}, {"frequency_cm-1": 60, "symmetry": "A (∥ b)", "relative_intensity": 0, "raman_active": true, "kinetic_energy": "Se 63%, K 24%"}, {"frequency_cm-1": 65, "symmetry": "B (⊥ b)", "relative_intensity": 12, "raman_active": true, "kinetic_energy": "Se 64%, Bi 30%"}, {"frequency_cm-1": 65, "symmetry": "A (∥ b)", "relative_intensity": 4, "raman_active": true, "kinetic_energy": "Se 84%"}, {"frequency_cm-1": 72, "symmetry": "B (⊥ b)", "relative_intensity": 1, "raman_active": true, "kinetic_energy": "Se 58%, Bi 39%"}, {"frequency_cm-1": 74, "symmetry": "A (∥ b)", "relative_intensity": 7, "raman_active": true, "kinetic_energy": "Se 73%, Bi 21%", "motion": "turns P₂Se₆ groups"}, {"frequency_cm-1": 74, "symmetry": "B (⊥ b)", "relative_intensity": 18, "raman_active": true, "kinetic_energy": "Se 83%", "motion": "bends P₂Se₆ groups"}, {"frequency_cm-1": 81, "symmetry": "A (∥ b)", "relative_intensity": 0, "raman_active": true, "kinetic_energy": "Se 89%"}, {"frequency_cm-1": 84, "symmetry": "B (⊥ b)", "relative_intensity": 2, "raman_active": true, "kinetic_energy": "Se 68%, K 21%", "motion": "bends P₂Se₆ groups"}, {"frequency_cm-1": 87, "symmetry": "B (⊥ b)", "relative_intensity": 5, "raman_active": true, "kinetic_energy": "Se 88%", "motion": "turns P₂Se₆ groups"}, {"frequency_cm-1": 93, "symmetry": "A (∥ b)", "relative_intensity": 0, "raman_active": true, "kinetic_energy": "Se 75%, K 20%", "motion": "bends P₂Se₆ groups"}, {"frequency_cm-1": 95, "symmetry": "B (⊥ b)", "relative_intensity": 20, "raman_active": true, "kinetic_energy": "Se 44%, Bi 35%, K 16%"}, {"frequency_cm-1": 96, "symmetry": "A (∥ b)", "relative_intensity": 0, "raman_active": true, "kinetic_energy": "Se 86%"}, {"frequency_cm-1": 102, "symmetry": "A (∥ b)", "relative_intensity": 8, "raman_active": true, "kinetic_energy": "Se 88%", "motion": "bends P₂Se₆ groups"}, {"frequency_cm-1": 104, "symmetry": "B (⊥ b)", "relative_intensity": 7, "raman_active": true, "kinetic_energy": "Se 48%, K 45%"}, {"frequency_cm-1": 104, "symmetry": "A (∥ b)", "relative_intensity": 3, "raman_active": true, "kinetic_energy": "Se 50%, K 32%"}, {"frequency_cm-1": 108, "symmetry": "B (⊥ b)", "relative_intensity": 1, "raman_active": true, "kinetic_energy": "Se 82%", "motion": "bends P₂Se₆ groups"}, {"frequency_cm-1": 110, "symmetry": "A (∥ b)", "relative_intensity": 8, "raman_active": true, "kinetic_energy": "Se 54%, K 38%"}, {"frequency_cm-1": 113, "symmetry": "B (⊥ b)", "relative_intensity": 0, "raman_active": true, "kinetic_energy": "K 59%, Se 36%"}, {"frequency_cm-1": 116, "symmetry": "A (∥ b)", "relative_intensity": 2, "raman_active": true, "kinetic_energy": "Se 60%, K 37%", "motion": "bends P₂Se₆ groups"}, {"frequency_cm-1": 116, "symmetry": "B (⊥ b)", "relative_intensity": 4, "raman_active": true, "kinetic_energy": "Se 66%, K 27%"}, {"frequency_cm-1": 117, "symmetry": "A (∥ b)", "relative_intensity": 0, "raman_active": true, "kinetic_energy": "Se 57%, K 40%", "motion": "bends P₂Se₆ groups"}, {"frequency_cm-1": 126, "symmetry": "B (⊥ b)", "relative_intensity": 3, "raman_active": true, "kinetic_energy": "Se 69%, K 28%", "motion": "bends P₂Se₆ groups"}, {"frequency_cm-1": 131, "symmetry": "A (∥ b)", "relative_intensity": 3, "raman_active": true, "kinetic_energy": "Se 60%, K 37%", "motion": "bends P₂Se₆ groups"}, {"frequency_cm-1": 136, "symmetry": "B (⊥ b)", "relative_intensity": 7, "raman_active": true, "kinetic_energy": "Se 78%, K 16%", "motion": "bends P₂Se₆ groups"}, {"frequency_cm-1": 141, "symmetry": "A (∥ b)", "relative_intensity": 1, "raman_active": true, "kinetic_energy": "Se 91%", "motion": "bends P₂Se₆ groups"}, {"frequency_cm-1": 141, "symmetry": "B (⊥ b)", "relative_intensity": 8, "raman_active": true, "kinetic_energy": "Se 74%, K 19%", "motion": "bends P₂Se₆ groups"}, {"frequency_cm-1": 143, "symmetry": "A (∥ b)", "relative_intensity": 5, "raman_active": true, "kinetic_energy": "Se 92%", "motion": "bends P₂Se₆ groups"}, {"frequency_cm-1": 146, "symmetry": "A (∥ b)", "relative_intensity": 0, "raman_active": true, "kinetic_energy": "Se 92%", "motion": "bends P₂Se₆ groups"}, {"frequency_cm-1": 146, "symmetry": "B (⊥ b)", "relative_intensity": 4, "raman_active": true, "kinetic_energy": "Se 90%", "motion": "bends P₂Se₆ groups"}, {"frequency_cm-1": 151, "symmetry": "B (⊥ b)", "relative_intensity": 0, "raman_active": true, "kinetic_energy": "Se 90%", "motion": "bends P₂Se₆ groups"}, {"frequency_cm-1": 152, "symmetry": "A (∥ b)", "relative_intensity": 1, "raman_active": true, "kinetic_energy": "Se 86%", "motion": "bends P₂Se₆ groups"}, {"frequency_cm-1": 155, "symmetry": "B (⊥ b)", "relative_intensity": 4, "raman_active": true, "kinetic_energy": "Se 89%", "motion": "bends P₂Se₆ groups"}, {"frequency_cm-1": 169, "symmetry": "A (∥ b)", "relative_intensity": 3, "raman_active": true, "kinetic_energy": "Se 91%", "motion": "bends P₂Se₆ groups"}, {"frequency_cm-1": 170, "symmetry": "B (⊥ b)", "relative_intensity": 6, "raman_active": true, "kinetic_energy": "Se 87%", "motion": "bends P₂Se₆ groups"}, {"frequency_cm-1": 178, "symmetry": "B (⊥ b)", "relative_intensity": 2, "raman_active": true, "kinetic_energy": "Se 77%, P 21%", "motion": "bends P₂Se₆ groups"}, {"frequency_cm-1": 180, "symmetry": "A (∥ b)", "relative_intensity": 13, "raman_active": true, "kinetic_energy": "Se 78%, P 19%", "motion": "bends P₂Se₆ groups"}, {"frequency_cm-1": 218, "symmetry": "B (⊥ b)", "relative_intensity": 0, "raman_active": true, "kinetic_energy": "Se 96%"}, {"frequency_cm-1": 219, "symmetry": "A (∥ b)", "relative_intensity": 0, "raman_active": true, "kinetic_energy": "Se 96%"}, {"frequency_cm-1": 293, "symmetry": "B (⊥ b)", "relative_intensity": 8, "raman_active": true, "kinetic_energy": "P 57%, Se 43%", "motion": "stretches P–Se symmetrically"}, {"frequency_cm-1": 293, "symmetry": "A (∥ b)", "relative_intensity": 18, "raman_active": true, "kinetic_energy": "P 59%, Se 41%", "motion": "stretches P–Se symmetrically"}, {"frequency_cm-1": 412, "symmetry": "A (∥ b)", "relative_intensity": 58, "raman_active": true, "kinetic_energy": "P 84%, Se 16%", "motion": "stretches P–Se antisymmetrically"}, {"frequency_cm-1": 417, "symmetry": "B (⊥ b)", "relative_intensity": 14, "raman_active": true, "kinetic_energy": "P 84%, Se 15%", "motion": "stretches P–Se antisymmetrically"}, {"frequency_cm-1": 428, "symmetry": "B (⊥ b)", "relative_intensity": 28, "raman_active": true, "kinetic_energy": "P 82%, Se 18%", "motion": "stretches P–Se antisymmetrically"}, {"frequency_cm-1": 428, "symmetry": "A (∥ b)", "relative_intensity": 2, "raman_active": true, "kinetic_energy": "P 82%, Se 18%", "motion": "stretches P–Se antisymmetrically"}, {"frequency_cm-1": 442, "symmetry": "B (⊥ b)", "relative_intensity": 17, "raman_active": true, "kinetic_energy": "P 89%", "motion": "stretches P–Se antisymmetrically"}, {"frequency_cm-1": 444, "symmetry": "A (∥ b)", "relative_intensity": 0, "raman_active": true, "kinetic_energy": "P 89%", "motion": "stretches P–Se antisymmetrically"}, {"frequency_cm-1": 467, "symmetry": "A (∥ b)", "relative_intensity": 0, "raman_active": true, "kinetic_energy": "P 88%", "motion": "stretches P–Se antisymmetrically"}, {"frequency_cm-1": 469, "symmetry": "B (⊥ b)", "relative_intensity": 28, "raman_active": true, "kinetic_energy": "P 88%", "motion": "stretches P–Se antisymmetrically"}, {"frequency_cm-1": 511, "symmetry": "B (⊥ b)", "relative_intensity": 100, "raman_active": true, "kinetic_energy": "P 84%, Se 15%", "motion": "stretches P–Se antisymmetrically"}, {"frequency_cm-1": 513, "symmetry": "A (∥ b)", "relative_intensity": 6, "raman_active": true, "kinetic_energy": "P 84%, Se 16%", "motion": "stretches P–Se antisymmetrically"}]}, "structure": {"cell": {"a": 6.931, "b": 7.632, "c": 10.211, "beta": 91.35}, "sites": [["K", "2a", 0.1958, 0, 0.4968], ["Bi", "2a", 0.2898, 0.763, 0.9788], ["P", "2a", 0.1898, 0.2887, 0.8215], ["P", "2a", 0.3017, 0.5095, 0.6975], ["Se", "2a", 0.0777, 0.6939, 0.2652], ["Se", "2a", 0.0853, 0.7149, 0.7261], ["Se", "2a", 0.1463, 0.41, 0.0177], ["Se", "2a", 0.3353, 0.4206, 0.5021], ["Se", "2a", 0.4268, 0.0945, 0.8228], ["Se", "2a", 0.4373, 0.1003, 0.1904]], "relaxed_in": "r²SCAN+rVV10", "starting_structure": "a measured one from the Crystallography Open Database"}, "ground_state": {"method": "r²SCAN+rVV10", "program": "dft", "energy_above_hull_meV_per_atom": 0, "magnetic_order": "none"}, "notes_on_the_results": {"notes": ["The Born charges, as means over directions and each element's atoms, are 1.40 for K, 4.82 for Bi, 1.77 for P and −1.63 for Se. A line's dipole needn't follow from the mean Born charges, since their principal values run from 1.12 to 1.83 for K, from 3.52 to 5.95 for Bi, from 0.08 to 3.62 for P and from −3.36 to −0.61 for Se."]}, "run_times": {"this_property": ["r²SCAN+rVV10 finite-difference Γ-point phonons with their ground state (20 atoms, 36 k-points): 16 min on 16 vCPUs (Intel Xeon).", "r²SCAN DFPT permittivity and Born charges with their ground state (20 atoms, 36 k-points, further k-points of its own for the field's response): 69 s on 16 vCPUs (Intel Xeon).", "Together these used 4.6 vCPU-hours."]}}